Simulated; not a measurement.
{"formula": "HfBe5", "space_group": "P6/mmm", "property": "plasma frequency and Fermi velocity", "method": {"name": "r²SCAN", "program": "The DFT code and BoltzTraP2 26.3.1", "known_error": "In our tests on 28 metals, its plasma frequencies missed the measured ones by 13% in the median and were mostly too high, most of all in the magnets Fe and FeSn, at 1.7 and 2.6 times the measured."}, "notes": ["BoltzTraP2 interpolated the bands from 270 irreducible k-points. The sums over the Fermi surface are at 300 K, without spin–orbit coupling. The plasma frequency is Drude's, unscreened. All electrons are taken to have one mean free path λ, which isn't calculated. Correlations that make electrons heavier are left out."], "values": {"plasma_frequency_eV": 3.86, "rms_fermi_velocity_1e5_m_per_s": 4.63, "resistivity_times_mean_free_path_1e-16_ohm_m2": 18.1, "lowest_plasma_frequency_eV": 3.72, "highest_plasma_frequency_eV": 3.93, "resistivity_times_mean_free_path_along_best_axis_1e-16_ohm_m2": 16.9, "resistivity_times_mean_free_path_along_worst_axis_1e-16_ohm_m2": 20.9}, "structure": {"cell": {"a": 4.52, "c": 3.432}, "sites": [["Hf", "1a", 0, 0, 0], ["Be", "2c", "1/3", "2/3", 0], ["Be", "3g", 0.5, 0, 0.5]], "relaxed_in": "r²SCAN", "starting_structure": "a calculated one from the Materials Project"}, "ground_state": {"method": "r²SCAN", "program": "dft", "energy_above_hull_meV_per_atom": 0, "magnetic_order": "none"}, "notes_on_the_results": {"notes": ["The plasma frequency is 3.93 eV in the ab plane and 3.72 along c, with a root mean square of 3.86.", "The resistivity times λ is 16.9 × 10⁻¹⁶ Ω m² in the ab plane and 20.9 along c, with a harmonic mean of 18.1."]}, "run_times": {"this_property": ["r²SCAN single point with band energies, 3 runs (6 atoms, 972 k-points): from 6 s (bands at 112 k-points) to 10 s (bands at 320 k-points) on 4 vCPUs (AMD EPYC), summing to 23 s.", "BoltzTraP2, band interpolation and Boltzmann transport, 2 runs (6 atoms, 3 bands): 8 s (112 irreducible k-points) and 8 s (270 irreducible k-points) on 4 vCPUs (AMD EPYC).", "Together these used 2.6 vCPU-minutes."]}}